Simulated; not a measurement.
{"formula": "HoHS", "space_group": "P-6m2", "property": "relaxed structure and formation energy", "method": {"name": "r²SCAN", "program": "our DFT code", "known_error": "On compounds of trivalent lanthanides with 4f in the core in our tests, it missed measured volumes by 1.5% and five formation enthalpies by 0.1 eV per atom on average. Its competing phases and elements may have used any of our builds. Put on one zero, their energies agreed within 0.13 meV per atom in nine of ten, but about one magnetic run in fifty ended in another state."}, "notes": ["A learned potential took the relaxation's first steps, and DFT finished it. No distortion of lower symmetry was looked for, except any that an order of spins or orbitals brings, so the crystal may be unstable against one.", "The hull is built from a list of measured and predicted phases of these elements, in the same method. Most of those were relaxed by a learned potential and then loosely by DFT, which in a few left the potential's cell as it was.", "The formation energy leaves out zero-point energy, which matters with so much hydrogen.", "Our list of phases has no other structure of this formula, so none was compared.", "Ho is calculated as trivalent, with its 4f electrons held in the core, so their moment and levels are left out. Its PAW file is pslibrary's, regenerated with an added f projector that was set by agreement with VASP.", "Holding 4f in the core leaves false steps in formation energy from one lanthanide to the next. The energy above the hull mostly cancels these steps. A frozen 4f shell overstates the lanthanides' contraction. In our r²SCAN tests against measured cells, insulators' volumes were typically 2% too large with Pr or Nd and 1 to 2% too small with Dy to Tm, against 0.5% too large with Y, La or Lu.", "The gap in r²SCAN is usually too narrow, but the 4f levels that are left out, above all Pr's and Tb's, can really lie inside a wide gap, and make the real one narrower still."], "values": {"formation_energy_eV_per_atom": -1.797, "energy_above_hull_meV_per_atom": 0, "band_gap_eV": 2.12, "gap_is_direct": false, "least_direct_gap_eV": 2.62, "density_g_per_cm3": 7.42, "volume_Å3_per_atom": 14.77, "magnetic_order_without_4f_moments": "none", "dimensions_of_bonding": 3, "is_polar": false, "nearest_neighbours_Å": {"Ho–H": 2.14, "Ho–S": 2.84}, "neighbours": {"Ho": "3 H at 2.14 Å and 6 S at 2.84 Å", "H": "3 Ho at 2.14 Å", "S": "6 Ho at 2.84 Å"}, "shortest_distances_of_other_pairs_Å": {"Ho–Ho": 3.71}, "lowest_mixture_of_other_formulas": [{"formula": "Ho2H4S", "space_group": "R-3m", "share_of_atoms": 0.583, "formation_energy_eV_per_atom": -1.202, "structure_is_by_analogy": true}, {"formula": "Ho2S3", "space_group": "Ia-3", "share_of_atoms": 0.417, "formation_energy_eV_per_atom": -2.411, "structure_is_by_analogy": true}], "energy_above_that_mixture_meV_per_atom": -91}, "structure": {"cell": {"a": 3.71, "c": 3.718}, "sites": [["Ho", "1a", 0, 0, 0], ["H", "1c", "1/3", "2/3", 0], ["S", "1f", "2/3", "1/3", 0.5]], "relaxed_in": "r²SCAN", "before_relaxation": {"source": "a calculated one, made by putting other elements into a structure from the Materials Project or the Crystallography Open Database and relaxing it with the learned potential PET-OMat", "space_group": "P-6m2", "cell": {"a": 3.723, "c": 3.742}, "sites": [["Ho", "1a", 0, 0, 0], ["H", "1c", "1/3", "2/3", 0], ["S", "1f", "2/3", "1/3", 0.5]]}}, "notes_on_the_results": {"notes": ["Through its 3 H and 6 S, Ho shares faces with 8 Ho, and corners with 12 Ho.", "The formation energy is relative to hcp Ho (taken without spin, though weak 5d moments would lower that metal by about 20 meV per atom in r²SCAN with 4f frozen), H₂ molecules and orthorhombic S₈.", "The relaxed crystal is itself among the listed phases, one built by analogy with a form of HoHSe.", "No moments survive from a start with parallel spins.", "The band gap is indirect, from A to Γ. The least direct gap lies at A."]}, "run_times": {"relaxation_and_ground_state": ["The learned potential PET-OMat, first guess at the structure, which DFT may not use (3 atoms): 9 s on 4 vCPUs (AMD EPYC).", "Our DFT code, r²SCAN single point, 2 runs (3 atoms): 5 s (6×6×6 k-mesh, spin-polarised) and 6 s (10×10×10 k-mesh) on 4 vCPUs (Intel Xeon).", "Our DFT code, r²SCAN relaxation (3 atoms, 6×6×6 k-mesh, 5 steps): 7 s on 4 vCPUs (Intel Xeon).", "Our DFT code, r²SCAN single point with band energies, 2 runs (3 atoms, 6×6×6 k-mesh): 6 s (bands at 120 k-points) and 6 s (bands at 13 k-points) on 4 vCPUs (Intel Xeon).", "Together these used 2.6 vCPU-minutes."]}}